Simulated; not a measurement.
{"formula": "Tl2AgGeCl5", "space_group": "Cmc2_1", "property": "Bader charges", "method": {"name": "r²SCAN+rVV10, with Bader's analysis of the density", "program": "our DFT code", "known_error": "In our tests on over 100 crystals, our DFT code's and VASP's mean charges of an element differed by 0.01 e in the median, and by about 0.3 e at most, in perchlorates, where our DFT code's match a calculation with all the electrons."}, "notes": ["A Bader charge is not an oxidation state: in a salt it's usually smaller, and in an alloy it also counts how the atoms share the space.", "Our own script averages the atoms' charges, and gives any maximum of the density on a bond between two like atoms of a non-metal or metalloid to those atoms.", "The values leave out spin–orbit coupling.", "The remaining notes are on the crystal's structure and ground state.", "r²SCAN+rVV10 puts Cu's and Ag's filled d levels too high, so such a compound's gap is typically 1 to 2 eV too narrow, and can close."], "values": {"mean_charges_e": {"Tl": 0.75, "Ag": 0.56, "Ge": 1.16, "Cl": -0.65}, "mean_basin_volumes_Å3": {"Tl": 30.0, "Ag": 22.0, "Ge": 17.0, "Cl": 28.8}}, "structure": {"cell": {"a": 4.058, "b": 18.149, "c": 13.194}, "sites": [["Tl", "4a", 0, 0.1048, 0], ["Tl", "4a", 0, 0.1265, 0.4014], ["Ag", "4a", 0, 0.4385, 0.2295], ["Ge", "4a", 0, 0.2147, 0.6849], ["Cl", "4a", 0, 0.0431, 0.6181], ["Cl", "4a", 0, 0.2817, 0.0519], ["Cl", "4a", 0, 0.3026, 0.3251], ["Cl", "4a", 0, 0.3438, 0.6977], ["Cl", "4a", 0, 0.4994, 0.9001]], "relaxed_in": "r²SCAN+rVV10", "starting_structure": "a calculated one from the Alexandria database"}, "ground_state": {"method": "r²SCAN+rVV10", "program": "our DFT code", "energy_above_hull_meV_per_atom": 44, "magnetic_order": "none"}, "run_times": {"this_property": ["Our DFT code, r²SCAN+rVV10 single point with Bader charges (18 atoms, 80 k-points): 35 s on 16 vCPUs (Intel Xeon)."]}}